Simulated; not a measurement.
{"formula": "Sr3Zn3In", "space_group": "C2/m", "property": "Bader charges", "method": {"name": "r²SCAN, with Bader's analysis of the density", "program": "our DFT code", "known_error": "In our tests on over 100 crystals, our DFT code's and VASP's mean charges of an element differed by 0.01 e in the median, and by about 0.3 e at most, in perchlorates, where our DFT code's match a calculation with all the electrons."}, "notes": ["Sites are numbered by element in the order of the structure's list, and are given only where an element's atoms differ by 0.05 e or more.", "A Bader charge is not an oxidation state: in a salt it's usually smaller, and in an alloy it also counts how the atoms share the space.", "Our own script averages the atoms' charges, and gives any maximum of the density on a bond between two like atoms of a non-metal or metalloid to those atoms.", "Electrons between the atoms, as in an electride, count as an atom's unless the density has a maximum there."], "caution": "The crystal's structure or ground state is in some doubt; see the notes after the results.", "values": {"mean_charges_e": {"Sr": 1.27, "Zn": -0.99, "In": -0.84}, "charges_of_unlike_sites_e": {"Sr1": 1.3, "Sr2": 1.23, "Sr3": 1.27, "Zn1": -0.58, "Zn2": -1.2, "Zn3": -1.17}, "mean_basin_volumes_Å3": {"Sr": 23.5, "Zn": 33.7, "In": 34.1}}, "structure": {"cell": {"a": 11.497, "b": 4.798, "c": 15.9, "beta": 110.21}, "sites": [["Sr", "4i", 0.0432, 0, 0.3882], ["Sr", "4i", 0.1059, 0, 0.9228], ["Sr", "4i", 0.2598, 0, 0.2316], ["Zn", "4i", 0.3756, 0, 0.4607], ["Zn", "4i", 0.4105, 0, 0.9223], ["Zn", "4i", 0.4412, 0, 0.7711], ["In", "4i", 0.2494, 0, 0.6047]], "relaxed_in": "r²SCAN", "starting_structure": "a guess, made by putting other elements into a known structure and scaling its cell"}, "ground_state": {"method": "r²SCAN", "program": "our DFT code", "energy_above_hull_meV_per_atom": 32, "magnetic_order": "ferromagnetic", "kind_of_order_is_decided_in_this_method": false}, "notes_on_the_results": {"notes": ["The remaining notes are on the crystal's structure and ground state.", "Another structure of this formula, one from Alexandria in space group Cmcm, lies 16 meV per atom below the crystal.", "The magnetic order is undecided, since no order with opposed spins was tried. DFT often gives a metal weak moments that the real one lacks, so this one's may not be real."]}, "run_times": {"this_property": ["Our DFT code, r²SCAN single point with Bader charges (14 atoms, 288 k-points, spin-polarised): 2.4 min on 16 vCPUs (Intel Xeon)."]}}